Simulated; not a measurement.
{"property": "XPS core-level shifts at a defect", "host": "α-quartz SiO₂", "formula": "SiO2", "space_group": "P3_221", "defect": "As on a site of Si next to C on a site of O", "symbol": "As_Si–C_O(-1)", "charge": -1, "series": ["Core-level shifts of C in α-quartz SiO₂", "Core-level shifts of As in α-quartz SiO₂", "Core-level shifts of the host's atoms around a guest on a site of Si next to C on a site of O in α-quartz SiO₂"], "method": "Every value is calculated by DFT, and not measured, in the plane-wave PAW program VASP 6.6.1. The cell has 144 sites, on a lattice from r²SCAN in our DFT code, with one mean-value k-point, a cutoff of 410 eV and the PAW files As_GW, C, O and Si_GW. The start is the lowest state of this charge in an earlier search of many sites, shapes and spins, in r²SCAN and HSE06. Its relaxation is in the meta-GGA r²SCAN, as a closed shell. That state's bonds, charges and core levels are used to choose at most three atoms, within 5.5 Å of the defect. On that structure, r²SCAN, the screened hybrid HSE06 and the GGA PBEsol give each one's binding energy as the difference of two total energies (ΔSCF), without and with a whole core hole. Its electron leaves the cell, the valence electrons relax, and the atoms and the other core electrons are held. The hole has no spin, and there is no spin–orbit coupling. Such an energy holds a constant of the PAW file, so only its shift is given, from a reference in the same supercell. Our own code aligns each cell with the perfect one by its far atoms' core levels, and takes out the potential of a charged defect's images, as Kumagai and Oba's point charges (Phys. Rev. B 89, 195205) in the crystal's calculated static permittivity. Bader charges are from critic2, with the smooth valence density summed in the whole density's basins, so they can differ from all-electron ones. The warm-ups start from neutral atoms' density, which in a charged cell draws a harmless warning from VASP's mixer (BRMIX).", "definitions": "A positive shift is to a higher binding energy. It's that between two peaks of one sample, with one Fermi level, in the limit of few defects. A defect that moves the Fermi level also moves all the peaks together, which isn't counted. A charged defect's own potential is counted, with no screening by free carriers or by a nearby defect of the other sign. The initial-state part is from the Kohn–Sham core level in the ground state, and the screening part is the rest, which is negative where the electrons screen the hole better than at the reference. The final state is the one that an SCF with a closed shell reached, and there are no satellites, widths or intensities. Few atoms lie beside a dilute defect, so a shift doesn't show that its peak could be seen. A small v is a vacancy.", "lab_check": "This method missed its lab check, whose mark was a mean miss of 25%. On 36 shifts of a host's atom with one or two known bonds changed, r²SCAN's mean miss was 0.63 eV, or 56% of the measured shifts' mean size (59% in HSE06 and 52% in PBEsol). Of the 34 that were measured at 0.3 eV or more, it gave 33 the right sign and 1 almost no shift, but it gave the smaller shift of Si–H in silicon the wrong sign. All are lines of O, C, Si, Ge or As, so no metal's line was checked, and none was measured at a lone defect in a bulk crystal. They are of the same bond at a surface, at an interface or in a film, where its strain, screening and charge differ. Our shift was too large in 13 of the 14 where our defect was charged (mostly O–H), and too small in 15 of the 22 where it was neutral. On 6 shifts between two forms of a guest, mostly in heavily doped or implanted samples, r²SCAN's mean miss was 2.55 eV (89%), with every sign right. Most of that miss is from two shifts in SiO₂ between forms of opposite charge, which it made about 2.5 times too large.", "known_error": "In our tests in r²SCAN, a cell about twice as large moved 35 shifts at 16 charged defects by a mean 0.02 eV (1.5% of their mean size) and at most 0.08, and 12 shifts at 6 neutral ones by a mean 0.04 eV (6%) and at most 0.15, at a deep defect in silicon. A cutoff of 600 eV with harder PAW files for the light elements moved 20 shifts by a mean 0.01 eV (0.7%). Like atoms' core levels in the perfect cells differ by up to 0.04 eV, and mostly by under 0.01, so a shift of under 0.1 eV means little. Searching 61 defects again, with three times the random moves, found a lower state at 7 of their 183 stable charges (4%).", "notes": ["This PAW file for As freezes the shallow 3d shell that holds the hole, which can put its shifts off, above all beside O or F. ", "In our tests on a few gas molecules, the frozen core of this PAW file for Si made Si 2p shifts about 10% larger than all-electron ΔSCF's in PySCF with bonds to F or Cl, and about 20% with bonds to O."], "lines": [{"line": "C 1s", "atom": "C1", "which": "the defect's own C", "neighbours_in_r²SCAN": "1 O at 1.44 Å, 1 Si at 1.77 Å and 1 As at 1.79 Å", "Bader_charge_in_r²SCAN_e": -0.9, "against": "the line of C_Si(0) in the same crystal", "shift_eV": {"r²SCAN": -9.74, "HSE06": -9.9, "PBEsol": -9.26}, "agreement_between_methods": "The three methods agree on the sign. They span 0.64 eV, or 7% of their mean size.", "parts_in_r²SCAN_eV": {"initial_state": -8.34, "screening": -1.4}, "alignment_and_images_included_in_r²SCAN_eV": -0.66, "reference_sites_in_r²SCAN": [{"neighbours": "4 O at 1.39 to 1.40 Å", "Bader_charge_e": 2.32}]}, {"line": "As 3d", "atom": "As2", "which": "the defect's own As", "neighbours_in_r²SCAN": "1 C at 1.79 Å and 2 O at 1.85 to 1.89 Å", "Bader_charge_in_r²SCAN_e": 1.33, "against": "the line of As_Si(+1) in the same crystal", "shift_eV": {"r²SCAN": -6.33, "HSE06": -6.32, "PBEsol": -5.97}, "agreement_between_methods": "The three methods agree on the sign. They span 0.36 eV, or 6% of their mean size.", "parts_in_r²SCAN_eV": {"initial_state": -6.33, "screening": 0.0}, "alignment_and_images_included_in_r²SCAN_eV": -1.46, "reference_sites_in_r²SCAN": [{"neighbours": "4 O at 1.68 Å", "Bader_charge_e": 2.83}]}, {"line": "Si 2p", "atom": "Si4", "which": "the Si whose bonds the defect changes most, or one of several such, which is on or near a site of its own, 1.7 Å from the nearest part of the defect", "neighbours_in_r²SCAN": "3 O at 1.62 to 1.66 Å and 1 C at 1.77 Å", "Bader_charge_in_r²SCAN_e": 3.1, "against": "the line of Si in the perfect crystal", "shift_eV": {"r²SCAN": -2.32, "HSE06": -2.32, "PBEsol": -2.21}, "agreement_between_methods": "The three methods agree on the sign. They span 0.11 eV, or 5% of their mean size.", "parts_in_r²SCAN_eV": {"initial_state": -1.85, "screening": -0.47}, "alignment_and_images_included_in_r²SCAN_eV": -0.7, "reference_sites_in_r²SCAN": [{"neighbours": "4 O at 1.61 to 1.62 Å", "Bader_charge_e": 3.23}]}], "structure_in_r²SCAN": {"shape": "One C lies between the sites, with 1 O at 1.44 Å, 1 Si at 1.77 Å and 1 As at 1.79 Å. One As lies between the sites, with 1 C at 1.79 Å and 2 O at 1.85 to 1.89 Å. A 4-fold site of Si is empty, 1.35 Å from the C and 1.13 Å from the As. A 2-fold site of O is empty, 1.02 Å from the C and 1.36 Å from the As. The two empty sites are 1.62 Å apart. Those two atoms are 1.79 Å apart.", "largest_force_eV_per_Å": 0.03, "triplet_above_the_closed_shell_at_this_structure_and_k_point_eV": 2.96, "nearest_and_most_shifted_atoms": {"columns": "atom, x, y and z (Å from the defect's middle), Bader charge (e), and initial-state shift (eV; As 3d, C 1s, O 1s and Si 2p) from its own site in the perfect crystal, or for one of the defect's own atoms from its reference", "rows": ["C1 -0.679 0.563 -0.023 -0.90 -8.34", "As2 0.567 -0.718 -0.093 +1.33 -6.33", "O3 -0.465 1.790 -0.737 -1.38 -0.95", "Si4 -1.995 0.377 1.153 +3.10 -1.85", "O5 2.166 0.263 0.104 -1.43 -1.86", "O6 0.830 -0.670 -1.928 -1.42 -1.70", "O7 -2.305 -1.143 1.731 -1.62 -0.91", "O8 -3.341 0.932 0.434 -1.62 -1.32", "O9 -1.892 1.251 2.537 -1.63 -1.22", "Si10 -1.005 2.318 -2.159 +3.22 -0.90", "Si11 1.659 -1.895 -2.525 +3.21 -1.23", "O12 2.584 -2.543 -1.360 -1.62 -0.85", "Si13 3.108 -0.032 1.355 +3.21 -1.29", "O14 2.719 -1.414 2.120 -1.62 -0.86", "O15 0.072 2.978 1.962 -1.61 -0.88", "O16 -1.899 1.227 -2.945 -1.62 -0.75"]}, "references": {"As_Si(+1)": "One As lies on a 4-fold site of Si, with 4 O at 1.68 Å.", "C_Si(0)": "One C lies on a 4-fold site of Si, with 4 O at 1.39 to 1.40 Å."}, "primitive_cell_Å": ["4.9192 0.0000 0.0000", "-2.4596 4.2602 0.0000", "0.0000 0.0000 5.4160"], "supercell_matrix": [[-2, 1, 0], [-2, -3, 0], [2, 1, 2]], "nearest_image_Å": 13}, "run_times": ["r²SCAN relaxation in VASP, with core levels and a triplet's single point, 2 runs (144 atoms): 675 to 808 s each on 16 vCPUs (AMD EPYC).", "r²SCAN relaxation of the perfect cell in VASP, with core levels and Bader charges (144 atoms): 271 s on 16 vCPUs (Intel Xeon).", "r²SCAN relaxation in VASP, with core levels, a triplet's single point and Bader charges (144 atoms): 1,133 s on 16 vCPUs (AMD EPYC).", "r²SCAN single point in VASP, and its Bader charges in critic2, 4 runs (144 atoms): 191 to 269 s each on 16 vCPUs (AMD EPYC, Intel Xeon).", "r²SCAN single points without a core hole and with each, in VASP, from a semilocal warm-up, 5 runs (144 atoms): 248 to 587 s each on 16 vCPUs (AMD EPYC, Intel Xeon).", "HSE06 single point without a core hole, in VASP, from a semilocal warm-up, 4 runs (144 atoms): 511 to 608 s each on 16 vCPUs (AMD EPYC).", "HSE06 single point with a core hole, in VASP, from a semilocal warm-up, 7 runs (144 atoms): 524 to 1,044 s each on 16 vCPUs (AMD EPYC, Intel Xeon).", "PBEsol single points without a core hole and with each, in VASP, from a semilocal warm-up, 5 runs (144 atoms): 152 to 379 s each on 16 vCPUs (AMD EPYC).", "PBEsol single point without a core hole, in VASP, from a semilocal warm-up (144 atoms): 74 s on 16 vCPUs (Intel Xeon)."]}